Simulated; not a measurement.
{"formula": "InAs", "space_group": "F-43m", "property": "a calculation that gave no result", "of": {"calculation": "a search for hops corrected by DFT", "settings": {"ion": "In", "by": "vacancy", "directions": 1}}, "method": {"name": "a search for hops corrected by DFT, for the crystal as relaxed in r²SCAN+rVV10", "program": "UPET 0.3.1, and the DFT code"}, "caution": "The crystal's structure or ground state is in some doubt; see the notes after the results.", "structure": {"cell": {"a": 6.083}, "sites": [["In", "4a", 0, 0, 0], ["As", "4c", 0.25, 0.25, 0.25]], "relaxed_in": "r²SCAN+rVV10", "starting_structure": "a measured one from the Crystallography Open Database"}, "ground_state": {"method": "r²SCAN+rVV10", "program": "dft", "energy_above_hull_meV_per_atom": 0, "magnetic_order": "none"}, "notes_on_the_results": {"notes": ["No barrier is given for In by vacancies, since DFT didn't settle the saddle in 10 steps from the learned potential's structure. The search ran in the learned potential PET-MAD, in a supercell of 54 atoms that repeats every 12.9 Å, with the crystal's lattice held. The vacancy is made by removing In³⁺, against a uniform background charge. The crystal's gap is too narrow to tell whether the vacancy keeps that charge, or passes some of it to the bands. Energies are counted from the vacancy's lowest form, and the potential's values, in the same supercell, are in brackets. Those come from structures that the potential relaxed and DFT didn't. The hop calculated in r²SCAN+rVV10 is one of 4.30 Å along ⟨110⟩, with its saddle at 2.50 eV (0.72). DFT's steps broke off before they had settled the saddle at 2.50 eV, so that energy is only the last step's, and is no result. The potential's own energies, on structures that it relaxed and DFT didn't, give 0.72 eV in this supercell. Taken as they stand, DFT's give a path in all three directions at 2.50 eV. That figure comes from a run that broke down, so it is no result. The potential's own figures are also in doubt, since the top of a hop that may decide the barrier changes from 0.72 to 1.19 eV between supercells of 54 and 324 atoms. Within one search, any second potential only recalculates the energies, with no atom moved, and its figures aren't given here.", "The remaining notes are on the crystal's structure and ground state.", "In r²SCAN+rVV10, a gap as narrow as this crystal's is often half the real one, or less."]}, "run_times": {"this_calculation": ["The learned potential PET-MAD, relaxations and nudged elastic bands for a vacancy's hops (53 atoms, at least 1 path, minima and saddles relaxed again with 323 atoms): 2.9 min on 16 vCPUs (AMD EPYC).", "The learned potential PET-MAD, finite-difference Hessian to precondition DFT's steps, 2 runs (53 atoms): 47 to 48 s each on 4 vCPUs (AMD EPYC).", "r²SCAN+rVV10 single point, 2 runs (53 atoms, 4 k-points, charged cell): 84 s to 5.0 min each on 4 vCPUs.", "r²SCAN+rVV10 single point, 11 runs (53 atoms, 4 k-points, charged cell): 66 s to 2.3 min each on 16 vCPUs, summing to 19 min.", "Together these used 6.4 vCPU-hours."]}}